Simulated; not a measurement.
{"formula": "YSc2N3", "space_group": "Immm", "property": "electronic permittivity and Born charges", "method": {"name": "HSE06 perturbation theory, with the ions held, on the structure from r²SCAN", "program": "dft", "known_error": "In our tests of HSE06 on 19 crystals without moments, the electronic permittivity was typically 2% from the measured one, and at worst 35% too low."}, "notes": ["Those differ slightly, which adds to the error of any difference between the runs, and can by itself fail a check.", "The indices and the reflectance, at normal incidence, hold well below the gap and above the vibrations, and the polarisability is by Clausius and Mossotti's relation. A single permittivity is a mean over directions, and the single index and the reflectance follow from the mean electronic permittivity. The principal indices are listed lowest first, and the birefringence is their spread.", "Tensors have x along a and y in the plane of a and b, and a Born tensor is that of the atom at its site's listed position, with a row for each direction of the field. An element's sites are numbered in the structure's order.", "The structure's stability wasn't tested in HSE06."], "caution": "Some of these results are doubtful; see the notes after them.", "values": {"electronic_permittivity": 8.36, "refractive_index": 2.89, "principal_refractive_indices": [2.869, 2.898, 2.908], "birefringence": 0.039, "reflectance_below_the_gap": 0.236, "electronic_polarisability_Å3_per_formula_unit": 12.7, "electronic_permittivity_tensor": [[8.46, 0, 0], [0, 8.23, 0], [0, 0, 8.4]], "born_charges_e": [{"site": "Y", "mean": 4.26, "tensor": [[4.08, 0, 0], [0, 4.21, 0], [0, 0, 4.49]]}, {"site": "Sc", "mean": 3.93, "tensor": [[4.1, 0, 0], [0, 3.84, 0], [0, 0, 3.85]]}, {"site": "N1", "mean": -4.13, "tensor": [[-4.3, 0, 0], [0, -3.91, 0], [0, 0, -4.18]]}, {"site": "N2", "mean": -4.0, "tensor": [[-3.99, 0, 0], [0, -3.99, 0], [0, 0, -4.01]]}]}, "structure": {"cell": {"a": 3.27, "b": 4.663, "c": 9.843}, "sites": [["Y", "2a", 0, 0, 0], ["Sc", "4i", 0, 0, 0.3315], ["N", "2d", 0.5, 0, 0.5], ["N", "4j", 0.5, 0, 0.1762]], "relaxed_in": "r²SCAN", "starting_structure": "a calculated one from the Alexandria database"}, "ground_state": {"method": "r²SCAN", "program": "dft", "energy_above_hull_meV_per_atom": 62, "magnetic_order": "none"}, "notes_on_the_results": {"notes": ["The field's first k-mesh was too coarse, so HSE06's response is from a finer one.", "Where the gap without exact exchange is narrow or closed, as it is here, HSE06's electronic permittivity can be far off.", "The remaining notes are on the crystal's structure and ground state.", "In r²SCAN, a gap as narrow as this crystal's is often half the real one, or less."]}, "run_times": {"this_property": ["HSE06 single point (6 atoms, 120 k-points): 7 s on 16 vCPUs (AMD EPYC).", "HSE06 DFPT permittivity and Born charges with their ground state (6 atoms, 120 k-points): 78 min on 16 vCPUs (AMD EPYC).", "r²SCAN DFPT permittivity and Born charges with their ground state (6 atoms, 120 k-points): 75 s on 4 vCPUs (Intel Xeon).", "r²SCAN DFPT permittivity and Born charges with their ground state (6 atoms, 320 k-points, 2,160-point k-mesh for the density and further k-points of its own for the field's response): 55 s on 16 vCPUs (AMD EPYC).", "HSE06 DFPT permittivity and Born charges with their ground state (6 atoms, 432 k-points, further k-points of its own for the field's response): 31 s on 32 vCPUs (AMD EPYC).", "Together these used 21 vCPU-hours."]}}